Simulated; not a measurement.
{"property": "adsorption energy", "adsorbate": "Si(nPr)(OMe)3", "adsorbate_name": "trimethoxy(propyl)silane", "adsorbate_formula": "C6H16O3Si", "surface": "dried amorphous SiO₂, with strained, exposed Si and 1.4 free OH per nm²", "series": ["Adsorption of Si(nPr)(OMe)3 on amorphous SiO₂, changing how the surface is ended"], "definition": "The energy of the slab with one adsorbate, less those of the relaxed clean slab and the free adsorbate, so that a negative one means binding. It has no zero-point, thermal or spin–orbit term.", "method": "Plane-wave PAW DFT, with a dipole correction and Gaussian smearing of 0.01 eV, extrapolated to none. r²SCAN+rVV10 relaxed the slabs at a cutoff of 570 eV with the Γ point. rev-vdW-DF2, RPBE-D3, HSE06-D3 and ωB97M-V are self-consistent single points on those structures, at 510 eV (570 for ωB97M-V). D3 is the dftd3 library's, with zero damping for RPBE and Becke–Johnson damping for HSE06. The free adsorbate is in a box, at Γ, relaxed from a conformer that the learned potential OrbMol chose. The DFT code's cutoffs are the middle of a smooth edge, and its single points have its search for lower electronic states. The slab's runs have no spin, and that with the adsorbate was tested for a magnetic state.", "slab": "The slab was cut from a glass that the learned potential PET-MAD-S 1.6 quenched from the melt, and that r²SCAN+rVV10 relaxed to zero stress. Its lower part is held, and the cut bonds there are capped with H or OH. That potential chose which silanols to condense, and annealed the top, and r²SCAN+rVV10 then chose among several forms. Its cell has 58 O, 29 Si and 8 H, and one adsorbate on one side, which is 0.69 per nm².", "search": "The learned potential PET-MAD with D3 and another learned potential proposed poses from 240 starts and 48 further moves. DFT took a few steps in 10 trials, and went on to relax 5. The search was for the whole molecule, and didn't look for its reactions, whose products may lie much lower. Starts were put in contact, so a barrier may lie between the gas and a structure here.", "known_errors": "Against 14 measured energies of small molecules on hydroxylated silica, r²SCAN+rVV10 failed our check. It missed them by 0.51 eV on average (95% of their mean), mostly binding too strongly, and changes between like cases by 0.30 eV (326%). The other methods' errors in the energies were 83% in rev-vdW-DF2, 78% in RPBE-D3, 101% in HSE06-D3 and 93% in ωB97M-V. All but one of those cases set a powder against the best site of a small patch of glass, which has deep hollows and strained Si. They leave out additions across a Si–O bond, by a rule made after the first results. On quartz, the one crystal, r²SCAN+rVV10's error was 5%. None of those adsorbates had Si. In 76 adsorptions of molecules on silicon and, less often, its oxide and nitride, mostly weak ones, the mean differences from our values corrected to CCSD(T) were 8% (0.05 eV) for r²SCAN+rVV10, 10% for rev-vdW-DF2, 12% for ωB97M-V, 15% for RPBE-D3 and 17% for HSE06-D3. In 70 random cases, two searches that were at least as thorough as this one differed by over 0.05 eV in five (by up to 1.2 eV, or about 50%), and in a sixth only one of them found a minimum with the molecule whole. So a lower structure is missed in a few per cent or more. In 25 cases, 1.3 to 2 times the area moved the energy by 0.02 eV on average (1%), and 0.19 at most. In 27 cases on nine crystalline faces, a slab half as thick again moved it by 0.01 eV on average (1%) and 0.08 at most, but on rutile TiO₂(110) the thickness moved it by up to 0.3 eV (12%). ", "notes": ["This is one patch of 1.5 nm² of one glass, whose sites differ from each other and from other patches'. It has strained small rings, and hollows about 5 Å deep. Its two silanols are a vicinal pair, with no hydrogen bond. One top Si is strongly flattened, and may be unusually reactive.", "The energies here count from a higher, metastable form."], "in_r²SCAN+rVV10": {"geometry": {"about": "A bond here is a distance within 0.4 Å of the sum of two covalent radii, or 0.3 Å with H.", "binding": "Its Si is bonded to 1 O of the surface; 2 of its O are each bonded to 1 Si of the surface.", "bonds_to_the_surface": {"adsorbate Si (which had bonds to 1 C and 3 O) to surface O (which had bonds to 2 Si)": {"ang": [1.7], "bond_index_ICOBI": [0.62]}, "adsorbate O (which had bonds to 1 C and 1 Si) to surface Si (which had bonds to 4 O)": {"ang": [1.75, 1.87], "bond_index_ICOBI": [0.56, 0.45]}}, "height_of_its_lowest_O_over_the_outermost_O_ang": 0.49, "its_most_changed_bonds_free_and_adsorbed_ang": {"Si–O": [[1.643, 1.92], [1.628, 1.85], [1.63, 1.629]], "C–O": [[1.418, 1.445], [1.418, 1.428], [1.421, 1.422]]}, "largest_move_in_the_slab_but_for_H_ang": {"Si": 0.36}, "shortest_distance_to_its_periodic_images_ang": 5.91}, "parts_of_the_energy_eV": {"straining_the_slab": 2.43, "straining_the_adsorbate": 3.08, "between_its_periodic_images_without_the_slab": 0.0, "joining_the_two_in_those_shapes": -7.61}, "rVV10's_term_within_the_whole_eV": -0.53, "bader_charges_e": {"net_on_the_adsorbate's_atoms": 0.04, "at_its_closest_bonds_before_and_after": {"adsorbate Si (which had bonds to 1 C and 3 O)": [3.23, 3.21], "surface O (which had bonds to 2 Si)": [-1.66, -1.68], "adsorbate O (which had bonds to 1 C and 1 Si)": [-1.41, -1.44], "surface Si (which had bonds to 4 O)": [3.31, 3.34]}}, "dipole_of_the_free_adsorbate_debye": 1.21, "shift_of_the_vacuum_level_on_adsorption_eV": -1.2, "other_relaxed_structures": [{"binding": "1 of its O is bonded to 1 Si of the surface. It accepts 1 hydrogen bond.", "closest_bonds": ["adsorbate O (which had bonds to 1 C and 1 Si) to surface Si (which had bonds to 4 O), 1.84 Å"], "energy_from_the_same_zero_eV": -1.79}], "structure": {"about": "In Å, from the slab's nearest atom, with z along the outward normal.", "cell_ang": [[12.048, 0.0, 0.0], [-0.184, 12.041, 0.0], [0.0, 0.0, 34.0]], "adsorbate": ["Si -0.13 -0.45 1.63", "C 2.76 2.01 3.50", "C 1.91 1.40 2.39", "C 0.94 0.33 2.91", "H 3.44 2.77 3.12", "H 2.12 2.47 4.26", "H 3.35 1.24 4.00", "H 1.34 2.19 1.88", "H 2.56 0.94 1.64", "H 1.52 -0.47 3.41", "H 0.31 0.76 3.70", "C 1.62 -2.85 1.55", "O 1.20 -1.64 0.90", "H 1.62 -2.67 2.62", "H 2.62 -3.10 1.20", "H 0.93 -3.66 1.31", "C -2.28 -1.72 2.76", "O -0.99 -1.74 2.14", "H -2.23 -1.28 3.76", "H -3.00 -1.18 2.15", "H -2.60 -2.76 2.85", "C -1.90 1.77 2.45", "O -1.52 0.76 1.52", "H -2.10 1.30 3.41", "H -1.12 2.52 2.55", "H -2.81 2.25 2.09"], "nearest_atoms_of_the_slab": ["O 0.00 0.00 0.00", "Si 0.82 -1.60 -0.80", "Si -1.37 0.94 -0.34", "H 3.17 2.60 0.62", "O -0.81 2.51 -0.03", "O -2.51 -0.37 -0.42", "O 1.84 -2.86 -1.25", "O 3.53 3.49 0.63", "O -0.73 -2.25 -0.82", "O 1.58 -0.45 -1.74", "O 1.15 4.40 -0.11", "O -3.57 -2.84 -0.33", "Si -2.35 -1.89 -0.96", "O 3.67 -6.03 0.13", "O -1.37 5.05 0.20", "Si -0.38 3.99 -0.54", "O -1.62 1.27 -1.94", "Si 2.76 4.58 -0.30", "Si 2.98 -3.26 -2.34", "O 3.98 -4.45 -1.85", "Si 4.85 -5.35 -0.83"]}}, "orbital_levels_from_the_vacuum_eV": {"about": "A thin slab's edges differ from a thick crystal's, and may be those of either face. An empty level within 1.2 eV of the vacuum is left out.", "r²SCAN+rVV10": {"clean_slab_over_the_whole_zone": {"highest_filled": -8.0, "lowest_empty": -2.19}, "free_adsorbate": {"highest_filled": -6.64}, "with_the_adsorbate_on_the_mesh": {"highest_filled": -6.62, "shares_of_those_on_the_adsorbate": [0.15]}}, "HSE06": {"clean_slab_over_the_whole_zone": {"highest_filled": -8.93, "lowest_empty": -2.01}, "free_adsorbate": {"highest_filled": -7.42}, "with_the_adsorbate_on_the_mesh": {"highest_filled": -7.48, "shares_of_those_on_the_adsorbate": [0.24]}}}, "runs_below": "They are those on the slab with its adsorbate, and any that ran out of memory. The references' had like inputs, and are left out with their warnings. The first steps were stopped after six on purpose, which the DFT code can call a failure.", "run_times": ["relaxations with a learned potential, and not DFT (121 atoms): 76 s on one shared H100.", "search for poses with the learned potential PET-MAD-S 1.6.0 and D3 (121 atoms): 1,680 s on 16 vCPUs (AMD EPYC).", "r²SCAN+rVV10 first steps from several poses in the DFT code, 3 runs (121 atoms): 136 to 507 s each on 8 vCPUs (AMD EPYC).", "r²SCAN+rVV10 relaxation, 5 runs (121 atoms): 96 to 163 s each on 8 vCPUs (AMD EPYC, Intel Xeon).", "r²SCAN+rVV10 single point, 3 runs (121 atoms): 157 to 172 s each on 8 vCPUs (AMD EPYC, Intel Xeon).", "rev-vdW-DF2 and RPBE single points (121 atoms): 45 s on 8 vCPUs (AMD EPYC).", "HSE06 single point (121 atoms): 258 s on 8 vCPUs (AMD EPYC).", "run in the DFT code that needed more memory: 383 s on 8 vCPUs (AMD EPYC).", "ωB97M-V single point (121 atoms): 1,207 s on 16 vCPUs (Intel Xeon)."]}